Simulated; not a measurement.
{"formula": "SrAl2Se4", "space_group": "Cccm", "property": "point defect", "of": {"defect": "Fe on Al's site"}, "method": {"name": "r²SCAN+rVV10 supercell at one k-point, searched from several starting structures in PBEsol, corrected for its size, and set against HSE06's band edges", "program": "VASP 6.6.1, with our DFT code for the band edges and the permittivity, and pydefect 0.10.1 for the correction", "known_error": "Twenty-nine levels of Ti to Cu, nearly all in tetrahedral semiconductors, were 0.2 eV from measured ones on average, but both in gaps of over 3.5 eV were 0.8 too high; formation energies were 0.5 eV off for Schottky and Frenkel pairs, nearly all in halides, and a like calculation of neutral oxygen vacancies was 0.8 eV off."}, "notes": ["Charges from +3 to −3 were calculated, in a supercell of 56 atoms whose images lie 12.4 Å apart. There, at one mean-value k-point, away from Γ, VASP relaxed 39 defect structures with PBEsol, and then, with r²SCAN+rVV10, the best at each charge that the defect held. A relaxation stops, often at its first step in the second functional, once it is predicted to gain under 4 meV more in the first or 8 meV in the second, and that gain is counted. One that runs out of steps may have up to 50 meV left. The size correction (after Kumagai and Oba) uses a static permittivity of 7.9 to 9.6 by axis.", "Where Fe has a partly filled d or f shell, its levels are less sure, since r²SCAN misplaces such a shell.", "The remaining notes are on the crystal's structure and ground state.", "The gap in r²SCAN+rVV10 is typically 20 to 30% too narrow, by our tests."], "caution": "Some of these results are doubtful; see the notes after them.", "values": {"host_band_gap_eV": 4.1, "stable_charges": [1, 0, -1, -2], "transition_levels": [{"charges": "+1/0", "above_valence_band_eV": 0.28, "below_conduction_band_eV": 3.82}, {"charges": "0/-1", "above_valence_band_eV": 2.05, "below_conduction_band_eV": 2.04}, {"charges": "-1/-2", "above_valence_band_eV": 3.65, "below_conduction_band_eV": 0.45}], "formation_energy_with_fermi_level_at_valence_band_top_eV": {"+2": 0.39, "+1": 0.06, "0": 0.33, "-1": 2.38, "-2": 6.03, "-3": 11.04}, "formation_energy_with_fermi_level_in_mid_gap_eV": 0.33, "growth_for_these_energies": {"favours_the_defect": "most", "chemical_potentials_from_elements_at_0_K_eV": {"Fe": -0.61, "Al": -2.42}, "in_equilibrium_with": ["solid SrFe₂Se₄ from our own calculations"]}, "unpaired_electrons": {"+1": 4, "0": 5, "-1": 4, "-2": 3}, "capture_of_a_carrier": {"charge_before": -1, "captures": "hole", "zero_phonon_line_eV": 2.05, "relaxation_energy_eV": 0.35, "mean_phonon_energy_meV": 28, "huang_rhys_factor": 12.6, "classical_barrier_to_nonradiative_capture_eV": 2.04, "emission_peak_if_radiative_eV": 1.7, "emission_width_at_300_K_eV": 0.33}}, "structure": {"cell": {"a": 6.204, "b": 10.927, "c": 10.959}, "sites": [["Sr", "4a", 0, 0, 0.25], ["Al", "8l", 0.001, 0.2591, 0], ["Se", "8k", 0.25, 0.25, 0.1672], ["Se", "8l", 0.2365, 0.9167, 0]], "relaxed_in": "r²SCAN+rVV10", "starting_structure": "a calculated one from the Materials Project"}, "ground_state": {"method": "r²SCAN+rVV10", "program": "our DFT code", "energy_above_hull_meV_per_atom": 0, "magnetic_order": "none"}, "notes_on_the_results": {"notes": ["Aligned by the mean electrostatic potential, HSE06's valence-band top lies 0.32 eV below r²SCAN+rVV10's, and its conduction-band bottom 0.16 eV above r²SCAN+rVV10's, whose gap is 3.62 eV with the supercell's settings. Unless it is said below, a deep level stays put while those edges move, so its depth changes by that edge's shift.", "At a charge of −1, with four unpaired electrons and 94% of the atoms' spin on one Fe, it has 4 Se at 2.45 to 2.50 Å, where Al had 4 Se at 2.38 to 2.42 Å. At a charge of −2, with three unpaired electrons and 98% of the atoms' spin on one Fe, it has 4 Se at 2.51 Å and 2 Al at 2.97 to 3.04 Å, where Al had 4 Se at 2.38 to 2.42 Å and 2 Al at 3.10 to 3.12 Å. At a charge of 0, with five unpaired electrons and 85% of the atoms' spin on one Fe, it has 4 Se at 2.40 to 2.44 Å, where Al had 4 Se at 2.38 to 2.42 Å. At a charge of +1, with four unpaired electrons and 91% of the atoms' spin on one Fe, it has 4 Se at 2.34 to 2.38 Å, where Al had 4 Se at 2.38 to 2.42 Å.", "At a charge of −1 the defect can capture a hole from the valence-band top, which frees 2.05 eV. The atoms then move, by 2.0 amu^½ Å in mass-weighted distance, and give 0.35 eV to phonons, so the emission peaks at 1.70 eV. Of that relaxation, 0.16 eV is the correction for the cell's size, mostly for the ions' polarisation beyond it. The motion and its forces are only those within the cell. By the forces that set off that motion, the phonons' mean energy is 28 meV, and so the Huang–Rhys factor is 13. That makes the band 0.24 eV wide at half its height in the cold, and 0.33 eV at 300 K. The two states' parabolas cross 2.0 eV up, which is the classical barrier to capture without light. Any error in HSE06's gap passes into these energies. Stiff modes rule the phonons' mean energy, so the Huang–Rhys factor is a lower bound. This isn't the light of a transition within Fe's own d or f shells, which wasn't calculated. In our tests in GaN, this method's emission peaks were 0.15 to 0.9 eV too low.", "With the Fermi level at the valence-band top, the formation energy is 2.26 eV at a charge of +3. By these runs that charge is never stable, and in a larger cell the defect may not keep it.", "With the Fermi level less than 1.71 eV below the conduction-band bottom its energy is below zero, so it would form until it had pushed the Fermi level back.", "At a charge of +2, where it isn't stable, the last carriers may be the band's own, which only so small a cell holds near the defect. The size correction reaches 1.9 eV, so the energy at a charge of −3 is less sure. The level (+1/0) lies inside r²SCAN's own valence band, and would leave the gap if it moved with that edge to HSE06's. Only the nearest neighbours are listed, so longer bonds may be left out. HSE06 often makes so wide a gap too narrow, by a few tenths of an eV or, in the widest, by over 2 eV, so levels may lie further from one edge or both than is given, and one just inside the true gap may be missed. The edges' error also passes into the formation energies of charged states, and of those with a shallow or localised carrier."]}, "run_times": {"this_property": ["Our DFT code, r²SCAN single point, 2 runs (14 atoms): 10 s (32 k-points) and 17 s (108 k-points) on 4 vCPUs (AMD EPYC).", "Our DFT code, r²SCAN single point with band energies (14 atoms, 32 k-points, bands at 57 k-points): 11 s on 16 vCPUs (AMD EPYC).", "Our DFT code, r²SCAN single point with band energies (14 atoms, 32 k-points, bands at 26 k-points): 15 s on 4 vCPUs (AMD EPYC).", "Our DFT code, HSE06 single point with band energies (14 atoms, 18 k-points, bands at 5 k-points): 47 s on 16 vCPUs (AMD EPYC).", "Our DFT code, r²SCAN single point with band energies (14 atoms, 75 k-points, bands at 4 k-points): 9 s on 4 vCPUs (AMD EPYC).", "Our DFT code, r²SCAN DFPT Γ-point phonons, permittivity and Born charges with their ground state (14 atoms, 32 k-points, further k-points of its own for the field's response): 22 s on 16 vCPUs (AMD EPYC).", "pydefect, finite-size charge corrections, 42 runs: 1 to 3 s each on 4 vCPUs (AMD EPYC), summing to 92 s.", "Its runs, timed or not, include those on the perfect crystal, and any on an element, but not those behind its hull of competing phases."]}}